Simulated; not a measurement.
{"material": "amorphous SiO₂/largely crystalline HfO₂ with an oxide layer of 50% Ba and 50% Y", "family": "dipole layers between amorphous silica and largely crystalline hafnia", "design": {"dopant": "Y", "codopant": "Ba", "share": 50}, "added_cations_1e14_per_cm2": {"Ba": 3.63, "Y": 3.63}, "method": "Learned potentials made this structure. NEP89 quenched the two films, and PET-MAD relaxed them, and then, with every mass set to 25 u, melted the middle of the stack at 5000 K, held it at 3200 K for 4.5 ps, cooled it to 1400 K in 9 ps and then to 100 K, and relaxed it. r²SCAN at 500 eV (PAW, Γ point, dipole correction) then relaxed it for up to 12 steps, towards 0.12 eV/Å. Atoms tagged 0 stayed where the potentials put them, and those tagged 2 moved as one body. The undoped stacks' and crystalline oxides' values were calculated beforehand in the DFT code, with the same PAW files. A threshold shift is the vacuum step of a blank, which is the same stack with a layer of HfO₂, less this stack's.", "check_against_measurements": "This method missed its check: for six elements, differences between mean shifts were 0.32 V off, where 0.25 was allowed and predicting no change gives 0.44. That supports a large change's direction, and not its size. The other quantities are unchecked. No measured shift was compared for Ba. Measured with Y alone, in other stacks: −0.14 V for 0.1 nm of its oxide, and −0.22 V for 0.7 nm (Zheng et al., IEEE Transactions on Electron Devices, 2022).", "limits": "There is no silicon channel, gate metal or fixed charge, and the layer was put at the interface by hand. The potentials have no explicit long-range electrostatics. PET-MAD's energies favour large dipoles more than r²SCAN's do, so it probably exaggerates differences between layers. The slab's free faces can set its gap. The melt's height is fixed by an assumed volume for each oxide, which the added thickness mostly repeats.", "note": "This is one small glass. Its step scatters from glass to glass by 0.6 to 1.2 V, depending on the layer, so only the mean of many is a prediction. A state's shares are as the DFT code divides it among the atoms, and another division would give other shares.", "zero_of_the_shifts": "The blank only adds HfO₂ to HfO₂, which should shift nothing, yet its vacuum step lies 0.26 ± 0.05 V from that of the stack with no layer, for an unknown cause. So the zero of these shifts is unsure by about that much, and those from the blank were mostly more negative than the measured ones.", "threshold_shift_of_all_cells_V": {"mean": -1.091, "standard_error": 0.063, "cells": 128, "mean_from_the_stack_with_no_layer": -0.827}, "r2SCAN": {"vacuum_step_hafnia_less_silica_eV": -0.691, "slab_gap_eV": 4.018, "highest_filled_state_shares": {"Si": 0.01, "O": 0.89, "Hf": 0.0, "Y": 0.03, "Ba": 0.07}, "lowest_empty_state_shares": {"Si": 0.0, "O": 0.45, "Hf": 0.55, "Y": 0.0, "Ba": 0.0}, "threshold_shift_V": -0.849, "largest_force_left_eV_per_angstrom": 0.05, "dopants": {"Ba": {"effective_coordination_number": 5.43, "oxygen_bond_angstrom": 2.704, "share_of_its_oxygens_on_Si": 0.38, "share_of_its_oxygens_on_Hf": 0.57}, "Y": {"effective_coordination_number": 4.84, "oxygen_bond_angstrom": 2.231, "share_of_its_oxygens_on_Si": 0.41, "share_of_its_oxygens_on_Hf": 0.53}}, "Si_O_Si_bridges": 42, "oxygens_on_one_Si": 12, "O_O_bonds": 0}, "structure_from_the_learned_potentials": {"cell_angstrom": [10.5, 10.5, 30.0], "elements": "Si O Si O O O O Si Si Si O Si Si O O O O O Si O O O Si Si O O Si O O Si Si O Si O O O O O Si O O Si O O O O O Si Si O O O O Si Si O O O O O O Si Si O O O O Si O Si O O O Hf Hf O Hf Hf O Hf Hf O O O O O O O O O Hf Hf Hf O O O O O O O Hf Hf Hf Hf O O O O Hf O O O Hf O O Hf O O O O O Hf O O O O O Hf O O O O Hf O Hf Hf Hf Hf O O O O O Hf Y Y O O Ba O Y O Ba Ba O Ba O O O O O Y", "tags": "111110010000110110011101010101100001001110000101001011000001110010111011222111211211211111222111121211121212111112122212112122121112111112111221111111111111111111", "positions_angstrom": [[6.486, 6.717, 9.926], [9.52, 10.034, 15.108], [1.98, 4.498, 10.836], [6.09, 1.19, 12.585], [7.376, 0.587, 10.133], [4.228, 0.771, 6.175], [3.615, 0.023, 8.53], [10.29, 6.276, 10.345], [8.544, 1.323, 6.291], [1.654, 8.799, 6.796], [7.317, 7.693, 6.273], [6.32, 3.353, 6.328], [6.589, 5.536, 12.694], [7.84, 3.673, 9.312], [10.498, 6.438, 8.717], [9.45, 4.94, 10.808], [1.238, 5.986, 11.029], [3.289, 8.769, 6.626], [4.272, 9.977, 7.145], [7.147, 7.971, 10.724], [8.282, 9.1, 12.971], [6.841, 4.268, 13.626], [1.027, 1.058, 6.007], [6.244, 3.4, 9.2], [3.034, 5.487, 8.192], [5.7, 2.528, 10.438], [7.544, 6.204, 6.915], [7.825, 6.588, 12.896], [8.376, 9.32, 8.156], [6.817, 1.64, 11.265], [8.892, 3.455, 10.51], [3.107, 3.1, 7.302], [0.102, 6.146, 7.137], [7.594, 2.522, 5.743], [7.888, 10.376, 5.876], [10.116, 2.449, 10.28], [9.104, 5.886, 6.608], [1.35, 9.315, 8.337], [5.66, 2.329, 18.506], [9.845, 10.427, 9.974], [9.635, 7.528, 11.142], [2.081, 4.222, 7.837], [1.308, 1.248, 7.612], [0.946, 4.78, 6.829], [2.177, 1.953, 5.228], [0.267, 0.834, 12.387], [8.712, 1.345, 7.936], [8.24, 7.845, 11.959], [7.343, 9.203, 6.876], [6.665, 4.953, 6.335], [5.488, 3.964, 18.557], [1.139, 9.95, 5.748], [4.386, 1.439, 18.004], [4.123, 5.622, 9.362], [8.544, 0.18, 9.06], [5.803, 9.532, 7.267], [6.145, 2.661, 7.806], [0.892, 7.412, 6.487], [7.179, 6.339, 8.494], [8.045, 2.689, 11.691], [1.581, 3.875, 9.357], [0.193, 1.021, 10.832], [2.012, 0.276, 8.724], [4.918, 3.121, 5.49], [3.511, 5.121, 10.781], [10.025, 1.533, 5.646], [1.738, 0.829, 10.207], [8.082, 9.478, 14.603], [5.292, 4.637, 8.928], [3.613, 2.255, 6.001], [4.894, 7.037, 9.614], [6.52, 5.482, 11.032], [2.035, 9.609, 22.923], [9.041, 7.937, 24.053], [0.302, 5.501, 22.445], [7.24, 6.19, 20.48], [9.059, 2.558, 21.8], [9.155, 2.388, 17.491], [9.05, 4.511, 22.95], [3.693, 5.372, 18.706], [5.584, 7.892, 20.349], [7.291, 6.692, 24.181], [7.067, 1.683, 17.97], [7.407, 0.965, 21.637], [5.539, 1.545, 23.627], [3.824, 8.899, 20.728], [8.976, 9.614, 18.885], [3.808, 3.602, 21.364], [3.51, 5.156, 16.691], [7.364, 8.853, 20.729], [3.782, 0.21, 23.46], [7.283, 0.209, 23.471], [5.538, 7.946, 24.046], [1.979, 4.474, 18.951], [3.82, 1.052, 21.643], [5.62, 9.754, 19.145], [0.279, 1.026, 21.63], [3.793, 9.132, 24.763], [8.671, 6.967, 18.435], [9.041, 1.541, 23.643], [0.399, 0.35, 19.586], [2.127, 6.861, 16.137], [3.771, 0.305, 19.727], [3.801, 5.504, 22.443], [3.772, 6.281, 20.556], [2.04, 1.545, 23.625], [8.67, 4.208, 18.555], [2.03, 7.038, 22.246], [7.162, 5.576, 18.392], [2.168, 9.755, 19.056], [6.547, 5.624, 16.482], [3.973, 7.228, 15.242], [2.027, 2.591, 21.77], [5.552, 4.518, 22.94], [0.298, 6.443, 17.06], [0.28, 0.207, 23.47], [5.532, 7.037, 22.241], [3.791, 6.69, 24.184], [1.291, 8.655, 15.939], [0.287, 9.127, 24.771], [2.067, 1.646, 19.879], [7.429, 0.228, 19.729], [7.28, 9.13, 24.772], [0.088, 0.961, 17.699], [2.05, 4.515, 22.942], [0.292, 6.686, 24.19], [7.302, 3.548, 21.452], [7.306, 5.502, 22.443], [0.284, 3.59, 21.361], [8.576, 2.51, 15.633], [2.61, 9.112, 13.038], [5.54, 9.61, 22.911], [5.077, 5.191, 15.29], [0.31, 8.853, 20.459], [0.1, 5.125, 18.485], [9.054, 7.788, 20.268], [5.536, 2.661, 21.925], [2.037, 7.941, 24.052], [1.703, 6.025, 14.385], [0.172, 6.219, 20.353], [9.085, 1.644, 19.797], [9.044, 7.034, 22.245], [9.035, 9.605, 22.926], [2.139, 7.901, 20.204], [9.732, 8.52, 16.867], [1.024, 10.129, 14.184], [5.477, 6.846, 18.626], [6.838, 10.459, 14.891], [5.519, 8.821, 16.551], [7.913, 8.211, 15.635], [3.088, 7.093, 13.093], [1.826, 3.503, 12.037], [0.15, 3.54, 14.081], [2.448, 2.481, 16.795], [5.148, 6.06, 13.279], [3.364, 1.344, 12.426], [2.607, 7.107, 18.382], [4.93, 3.221, 15.276], [5.668, 1.764, 20.048], [0.168, 3.651, 17.078], [1.876, 1.519, 14.583], [6.722, 2.204, 14.544]]}, "structure_after_r2SCAN": {"cell_angstrom": [10.5, 10.5, 30.0], "elements": "Si O Si O O O O Si Si Si O Si Si O O O O O Si O O O Si Si O O Si O O Si Si O Si O O O O O Si O O Si O O O O O Si Si O O O O Si Si O O O O O O Si Si O O O O Si O Si O O O Hf Hf O Hf Hf O Hf Hf O O O O O O O O O Hf Hf Hf O O O O O O O Hf Hf Hf Hf O O O O Hf O O O Hf O O Hf O O O O O Hf O O O O O Hf O O O O Hf O Hf Hf Hf Hf O O O O O Hf Y Y O O Ba O Y O Ba Ba O Ba O O O O O Y", "tags": "111110010000110110011101010101100001001110000101001011000001110010111011222111211211211111222111121211121212111112122212112122121112111112111221111111111111111111", "positions_angstrom": [[6.493, 6.724, 9.909], [9.579, 9.923, 15.037], [2.008, 4.481, 10.814], [6.112, 1.123, 12.518], [7.337, 0.561, 10.08], [4.228, 0.771, 6.175], [3.615, 0.023, 8.53], [10.315, 6.25, 10.335], [8.544, 1.323, 6.291], [1.654, 8.799, 6.796], [7.317, 7.693, 6.273], [6.32, 3.353, 6.328], [6.661, 5.507, 12.61], [7.864, 3.679, 9.28], [10.498, 6.438, 8.717], [9.481, 4.916, 10.802], [1.271, 5.968, 10.997], [3.289, 8.769, 6.626], [4.272, 9.977, 7.145], [7.146, 7.977, 10.701], [8.329, 9.098, 12.881], [6.888, 4.226, 13.523], [1.027, 1.058, 6.007], [6.264, 3.424, 9.186], [3.034, 5.487, 8.192], [5.72, 2.551, 10.422], [7.544, 6.204, 6.915], [7.881, 6.568, 12.831], [8.376, 9.32, 8.156], [6.825, 1.62, 11.213], [8.913, 3.44, 10.477], [3.107, 3.1, 7.302], [0.102, 6.146, 7.137], [7.594, 2.522, 5.743], [7.888, 10.376, 5.876], [10.138, 2.444, 10.234], [9.104, 5.886, 6.608], [1.35, 9.315, 8.337], [5.774, 2.09, 18.252], [9.833, 10.428, 9.983], [9.661, 7.518, 11.091], [2.081, 4.222, 7.837], [1.308, 1.248, 7.612], [0.946, 4.78, 6.829], [2.177, 1.953, 5.228], [0.238, 0.852, 12.38], [8.712, 1.345, 7.936], [8.271, 7.834, 11.899], [7.343, 9.203, 6.876], [6.665, 4.953, 6.335], [5.568, 3.721, 18.297], [1.139, 9.95, 5.748], [4.541, 1.15, 17.732], [4.134, 5.618, 9.346], [8.544, 0.18, 9.06], [5.803, 9.532, 7.267], [6.145, 2.661, 7.806], [0.892, 7.412, 6.487], [7.179, 6.339, 8.494], [8.065, 2.645, 11.638], [1.59, 3.861, 9.345], [0.197, 1.025, 10.826], [2.012, 0.276, 8.724], [4.918, 3.121, 5.49], [3.54, 5.101, 10.763], [10.025, 1.533, 5.646], [1.736, 0.822, 10.205], [8.136, 9.415, 14.515], [5.297, 4.643, 8.886], [3.613, 2.255, 6.001], [4.896, 7.035, 9.616], [6.588, 5.457, 10.957], [2.159, 9.366, 22.674], [9.165, 7.694, 23.804], [0.426, 5.258, 22.196], [7.346, 5.96, 20.234], [9.183, 2.324, 21.56], [9.279, 2.184, 17.283], [9.174, 4.268, 22.702], [3.803, 5.18, 18.46], [5.708, 7.664, 20.114], [7.416, 6.449, 23.932], [7.195, 1.481, 17.718], [7.513, 0.736, 21.394], [5.663, 1.302, 23.379], [3.95, 8.681, 20.5], [9.103, 9.388, 18.645], [3.933, 3.37, 21.118], [3.587, 5.012, 16.452], [7.5, 8.626, 20.5], [3.906, -0.033, 23.211], [7.407, -0.034, 23.223], [5.662, 7.703, 23.798], [2.081, 4.305, 18.714], [3.947, 0.823, 21.404], [5.751, 9.522, 18.943], [0.412, 0.793, 21.382], [3.917, 8.889, 24.514], [8.801, 6.72, 18.203], [9.166, 1.298, 23.395], [0.534, 0.129, 19.345], [2.225, 6.764, 15.948], [3.901, 0.073, 19.502], [3.926, 5.261, 22.195], [3.901, 6.062, 20.313], [2.164, 1.302, 23.377], [8.78, 3.988, 18.335], [2.154, 6.795, 21.998], [7.27, 5.353, 18.158], [2.29, 9.535, 18.837], [6.655, 5.379, 16.261], [4.055, 7.159, 15.084], [2.155, 2.355, 21.529], [5.676, 4.275, 22.692], [0.409, 6.251, 16.818], [0.404, -0.036, 23.222], [5.656, 6.794, 21.992], [3.915, 6.447, 23.935], [1.366, 8.546, 15.789], [0.411, 8.884, 24.523], [2.209, 1.433, 19.626], [7.556, -0.006, 19.501], [7.405, 8.887, 24.523], [0.228, 0.779, 17.482], [2.175, 4.272, 22.693], [0.416, 6.443, 23.941], [7.428, 3.314, 21.207], [7.43, 5.259, 22.194], [0.409, 3.351, 21.115], [8.7, 2.369, 15.432], [2.671, 9.121, 12.919], [5.664, 9.367, 22.662], [5.148, 5.05, 15.089], [0.423, 8.627, 20.223], [0.19, 4.937, 18.242], [9.182, 7.554, 20.035], [5.663, 2.425, 21.685], [2.161, 7.698, 23.803], [1.79, 5.996, 14.17], [0.281, 5.99, 20.118], [9.2, 1.416, 19.561], [9.168, 6.791, 21.996], [9.159, 9.362, 22.677], [2.26, 7.688, 19.982], [9.798, 8.307, 16.673], [1.08, 10.069, 14.099], [5.593, 6.634, 18.385], [6.904, 10.405, 14.801], [5.536, 8.784, 16.363], [7.926, 8.115, 15.487], [3.179, 7.098, 12.944], [1.867, 3.462, 11.989], [0.22, 3.498, 14.022], [2.566, 2.317, 16.683], [5.212, 6.023, 13.142], [3.436, 1.334, 12.396], [2.725, 6.927, 18.157], [4.966, 3.08, 15.061], [5.783, 1.539, 19.796], [0.273, 3.465, 16.848], [1.985, 1.424, 14.476], [6.809, 2.117, 14.426]]}, "run_times": ["melt and quench of 2 cells with the learned potential PET-MAD, 64 runs (162 atoms): 2,029 to 4,530 s each on 4 vCPUs (AMD EPYC, Intel Xeon).", "r²SCAN relaxation, 128 runs (162 atoms): 105 to 1,453 s each on 16 vCPUs (AMD EPYC, Intel Xeon).", "HSE06 single point, 4 runs (162 atoms): 361 to 460 s each on 16 vCPUs (AMD EPYC)."]}